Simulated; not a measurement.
{"material": "LaPd2Ga", "space_group": "Pnma (62)", "method": "Plane-wave PAW DFT in our DFT code, on a perfect, fully ordered crystal, which may really be disordered, or stable only at another pressure or temperature. The main method, r²SCAN, relaxed it at 0 K within its space group, and searched its primitive cell for a lower electronic or magnetic state. Its Fermi surface is in r²SCAN, PBEsol, LAK (the meta-GGA of Lebeda, Aschebrock and Kümmel), HSE06 and r²SCAN with spin–orbit coupling, all from that structure and any moments, with no further search. Spin–orbit coupling is left out unless it's named. The interpolated bands were cut into sheets at a row of energies, for a thermal mean at 295 K, and Chambers's formula was summed over the electrons' semiclassical orbits on them, without magnetic breakdown. Except in any section on phonons, the scattering isn't calculated. Every state is assumed to have either the same mean free path λ or the same relaxation time, whose size then cancels from the weak-field Hall coefficient. In r²SCAN, PBEsol, LAK, HSE06 and r²SCAN with spin–orbit coupling the sheets are the program's coarser ones, since the run with the usual ones failed. The Hall tensors for assumed scattering in r²SCAN, PBEsol, LAK, HSE06 and r²SCAN with spin–orbit coupling, at 295 K, and any bands' parts of them, come instead from further runs, in which our own code summed the weak-field limit of Chambers's formula over the sheets' triangles, with no orbits. Those sheets were cut at the usual accuracy, though in LAK, HSE06 and r²SCAN with spin–orbit coupling without the program's optional refinement.", "definitions": "The Hall tensor R is that of E = (R B) × J, and is negative for electrons. Its mean is a third of its trace. The Hall density is 1/|eR|, from that mean, and counts the carriers only for a single round pocket. ρλ is the resistivity times an equal path, and its mean is that of the mean conductivity. The Hall mobility is the size of the mean R over the mean resistivity, so in an anisotropic metal it mixes directions. It's left out where the anisotropy is extreme, or puts it above the mobility for every choice of axes. The ballistic conductance is per area of the named plane. x lies along a, y in the plane of a and b, and z at right angles to both.", "tests": "Our tests, as shares of a Hall tensor's largest component (or of 0.5e-10 m³/C, if that is more), for assumed scattering: in the main method, finer meshes and sheets moved about 4,000 metals' tensors at 0 K by a median 0.3%, about one in 100 by over 10%, and the worst by 56%. Our own sum over the triangles stands in for the orbits where the usual sheets failed, where ρλ differs over tenfold between directions, or where the tensors at 0 and 295 K lie very far apart. In PBEsol, VASP with BoltzTraP2 repeated 131 cells of up to 8 atoms within a median 2.5% for equal paths and 5% for equal times, though a tenth were over about 20% off, and the worst 73%. The finer settings moved the mean transverse magnetoresistance at 100 T nm by a median 0.3% of itself and up to 20%, where it's over 0.001%. HSE06's k-mesh is twice as coarse as the others', and neither it nor the phonons' meshes were tested.", "lab_check": "Our Hall coefficients missed their lab check, which was fixed beforehand for equal paths. In 15 nonmagnetic compounds at room temperature, two of them silicides and none an aluminide, the main method's differed from the measured ones by a median 59%, with one sign wrong, and 5 of 14 elements' signs were wrong too. For equal times the compounds' differed by 57%, with no sign wrong. With the phonons' own scattering they differed by 39%, with no sign wrong, in the 14 that gave a value. Most of the measurements are of films or were read off figures, and three doubtful ones were left out. Other studies of three of our worst misses, which we looked for only afterwards, differ from those used by up to tenfold and lie nearer to ours, so these figures may overstate our errors up to twofold.", "doubts": ["Some of these results are doubtful; see the notes after them."], "with_the_phonons'_scattering": "Its phonons weren't calculated, so its stability is unchecked too.", "Hall_coefficient_at_295_K_for_assumed_scattering_1e-10_m3_C": {"r²SCAN": {"equal_mean_free_paths": {"field along a": 5.79, "field along b": -1.91, "field along c": 1.02, "mean": 1.63}, "equal_relaxation_times": {"field along a": 6.21, "field along b": 1.28, "field along c": 5.0, "mean": 4.16}}, "PBEsol": {"equal_mean_free_paths": {"field along a": 2.84, "field along b": -2.64, "field along c": 0.482, "mean": 0.228}, "equal_relaxation_times": {"field along a": 3.97, "field along b": 0.946, "field along c": 4.32, "mean": 3.08}}, "LAK": {"equal_mean_free_paths": {"field along a": 4.68, "field along b": 0.093, "field along c": 1.26, "mean": 2.01}, "equal_relaxation_times": {"field along a": 5.14, "field along b": 2.02, "field along c": 4.83, "mean": 4.0}}, "HSE06": {"equal_mean_free_paths": {"field along a": 3.57, "field along b": -1.47, "field along c": 1.83, "mean": 1.31}, "equal_relaxation_times": {"field along a": 3.39, "field along b": 1.28, "field along c": 3.79, "mean": 2.82}}, "r²SCAN with spin–orbit coupling": {"equal_mean_free_paths": {"field along a": 5.58, "field along b": -1.11, "field along c": 0.769, "mean": 1.74}, "equal_relaxation_times": {"field along a": 7.17, "field along b": 1.47, "field along c": 5.12, "mean": 4.59}}}, "its_mean_for_equal_paths": {"sign": "All 5 methods with a value have it positive, though they share that assumption.", "range_across_methods_1e-10_m3_C": 1.78, "as_percent_of_their_mean_size": 130.0}, "from_that_mean": {"r²SCAN": {"sign": "as of holes", "Hall_density_1e22_per_cm3": 3.82, "Hall_density_per_atom": 0.759, "Hall_mobility_for_each_nm_of_path_cm2_V_s": 0.674}, "LAK": {"sign": "as of holes", "Hall_density_1e22_per_cm3": 3.1, "Hall_density_per_atom": 0.616, "Hall_mobility_for_each_nm_of_path_cm2_V_s": 0.855}, "HSE06": {"sign": "as of holes", "Hall_density_1e22_per_cm3": 4.76, "Hall_density_per_atom": 0.945, "Hall_mobility_for_each_nm_of_path_cm2_V_s": 0.542}, "r²SCAN with spin–orbit coupling": {"sign": "as of holes", "Hall_density_1e22_per_cm3": 3.58, "Hall_density_per_atom": 0.711, "Hall_mobility_for_each_nm_of_path_cm2_V_s": 0.69}}, "by_band_in_r²SCAN_for_equal_paths": {"about": "The bands near the Fermi level, upwards in energy, but for those with next to no part. Two that a screw axis sticks together on a face of the zone count as one.", "bands": [{"percent_of_the_conductivity": 1.4, "part_of_the_mean_Hall_coefficient_1e-10_m3_C": 0.839}, {"percent_of_the_conductivity": 47.0, "part_of_the_mean_Hall_coefficient_1e-10_m3_C": 8.13}, {"percent_of_the_conductivity": 51.6, "part_of_the_mean_Hall_coefficient_1e-10_m3_C": -7.34}]}, "magnetoresistance": {"about": "The rise of the resistivity in a field, in % and to no finer than 0.001, for equal paths. It depends only on the field times the path. A mean is over fields and currents along x, y and z. These values have no lab check.", "transverse_mean": {"r²SCAN": {"100 T nm": 3.0, "1000 T nm": 74.0}, "PBEsol": {"100 T nm": 2.9, "1000 T nm": 74.0}, "LAK": {"100 T nm": 3.1, "1000 T nm": 75.0}, "HSE06": {"100 T nm": 2.9, "1000 T nm": 73.0}, "r²SCAN with spin–orbit coupling": {"100 T nm": 4.5, "1000 T nm": 90.0}}, "longitudinal_mean": {"r²SCAN": {"100 T nm": 1.2, "1000 T nm": 25.0}, "PBEsol": {"100 T nm": 1.3, "1000 T nm": 25.0}, "LAK": {"100 T nm": 1.2, "1000 T nm": 24.0}, "HSE06": {"100 T nm": 1.2, "1000 T nm": 24.0}, "r²SCAN with spin–orbit coupling": {"100 T nm": 1.1, "1000 T nm": 17.0}}, "in_r²SCAN_at_100_T_nm": {"field along x": {"current along x": 1.4, "current along y": 3.2, "current along z": 4.0}, "field along y": {"current along x": 3.1, "current along y": 1.0, "current along z": 1.9}, "field along z": {"current along x": 3.5, "current along y": 2.6, "current along z": 1.3}}}, "Fermi_surface": {"r²SCAN": {"rho_lambda_1e-16_ohm_m2": {"along a": 27.9, "along b": 19.4, "along c": 27.4, "mean": 24.2}, "mean_speed_1e5_m_s": 3.79, "ballistic_conductance_1e15_S_m2": {"(001)": 0.283, "(100)": 0.273, "(010)": 0.35, "(110)": 0.323, "(101)": 0.285, "(011)": 0.318, "(111)": 0.311}}, "PBEsol": {"rho_lambda_1e-16_ohm_m2": {"along a": 27.5, "along b": 20.4, "along c": 28.2, "mean": 24.8}, "mean_speed_1e5_m_s": 3.63, "ballistic_conductance_1e15_S_m2": {"(001)": 0.276, "(100)": 0.275, "(010)": 0.335, "(110)": 0.315, "(101)": 0.281, "(011)": 0.307, "(111)": 0.303}}, "LAK": {"rho_lambda_1e-16_ohm_m2": {"along a": 27.1, "along b": 18.7, "along c": 27.1, "mean": 23.6}, "mean_speed_1e5_m_s": 3.77, "ballistic_conductance_1e15_S_m2": {"(001)": 0.286, "(100)": 0.281, "(010)": 0.363, "(110)": 0.333, "(101)": 0.291, "(011)": 0.328, "(111)": 0.32}}, "HSE06": {"rho_lambda_1e-16_ohm_m2": {"along a": 26.5, "along b": 19.6, "along c": 28.5, "mean": 24.2}, "mean_speed_1e5_m_s": 4.44, "ballistic_conductance_1e15_S_m2": {"(001)": 0.277, "(100)": 0.282, "(010)": 0.348, "(110)": 0.327, "(101)": 0.283, "(011)": 0.314, "(111)": 0.311}}, "r²SCAN with spin–orbit coupling": {"rho_lambda_1e-16_ohm_m2": {"along a": 29.0, "along b": 20.0, "along c": 29.2, "mean": 25.3}, "mean_speed_1e5_m_s": 3.66, "ballistic_conductance_1e15_S_m2": {"(001)": 0.266, "(100)": 0.263, "(010)": 0.337, "(110)": 0.313, "(101)": 0.27, "(011)": 0.305, "(111)": 0.299}}}, "at_0_K": {"Hall_coefficient_1e-10_m3_C": {"r²SCAN": {"equal_mean_free_paths": {"field along a": 6.26, "field along b": -1.39, "field along c": 2.1, "mean": 2.33}, "equal_relaxation_times": {"field along a": 6.65, "field along b": 1.19, "field along c": 5.35, "mean": 4.4}}}, "largest_change_of_a_component_with_finer_meshes_and_sheets_in_r²SCAN": {"equal_mean_free_paths": {"1e-10_m3_C": 0.033, "percent_of_the_largest_component": 0.5}, "equal_relaxation_times": {"1e-10_m3_C": 0.045, "percent_of_the_largest_component": 0.7}}}, "copper_calculated_likewise": {"Hall_coefficient_at_295_K_1e-10_m3_C": {"with_the_phonons'_scattering": {"r²SCAN": -0.399, "PBEsol": -0.389, "RPBE": -0.477}, "equal_mean_free_paths": {"r²SCAN": -0.357, "PBEsol": -0.358, "LAK": -0.35, "HSE06": -0.375}, "equal_relaxation_times": {"r²SCAN": -0.452, "PBEsol": -0.453, "LAK": -0.444, "HSE06": -0.472}}, "transverse_magnetoresistance_at_100_T_nm_percent": {"r²SCAN": 0.027, "PBEsol": 0.027, "LAK": 0.027, "HSE06": 0.028}}, "structure_in_r²SCAN": {"conventional_cell": {"lengths_A": [7.6985, 7.028, 5.8739], "angles_deg": [90.0, 90.0, 90.0]}, "primitive_vectors_A": [[7.6985, 0.0, 0.0], [0.0, 7.028, 0.0], [0.0, 0.0, 5.8739]], "fractional_sites": [["La", 0.036, 0.25, 0.1546], ["La", 0.464, 0.75, 0.6546], ["La", 0.964, 0.75, 0.8454], ["La", 0.536, 0.25, 0.3454], ["Pd", 0.174, 0.0529, 0.5884], ["Pd", 0.326, 0.9471, 0.0884], ["Pd", 0.826, 0.5529, 0.4116], ["Pd", 0.674, 0.4471, 0.9116], ["Pd", 0.826, 0.9471, 0.4116], ["Pd", 0.674, 0.0529, 0.9116], ["Pd", 0.174, 0.4471, 0.5884], ["Pd", 0.326, 0.5529, 0.0884], ["Ga", 0.3776, 0.25, 0.8444], ["Ga", 0.1224, 0.75, 0.3444], ["Ga", 0.6224, 0.75, 0.1556], ["Ga", 0.8776, 0.25, 0.6556]]}, "notes_on_the_results": {"doubts": ["In HSE06 the program warned of a possible lower state, with a gap or unpaired spins, though true metals can get that warning too. None was searched for.", "For a field along at least one axis, the Hall coefficient's sign depends on the scattering.", "In r²SCAN its bands' parts of the mean Hall coefficient for equal paths nearly cancel, so unequal scattering could change even its sign."]}, "run_times": ["r²SCAN relaxation of the crystal, with a search for lower electronic states, in our DFT code (16 atoms): 265 s on 32 vCPUs (AMD EPYC).", "r²SCAN Fermi sheets at 295 K, with their orbits in a magnetic field, in our DFT code, in which at least one calculation stopped for want of memory: 1,502 s on 16 vCPUs (Intel Xeon).", "r²SCAN Fermi sheets at 295 K, with their orbits in a magnetic field, in our DFT code (16 atoms): 129 s on 16 vCPUs (Intel Xeon).", "r²SCAN Fermi sheets at 0 K, with their orbits in a magnetic field, in our DFT code, 2 runs (16 atoms): 125 to 221 s each on 16 vCPUs (AMD EPYC, Intel Xeon).", "PBEsol Fermi sheets at 295 K, with their orbits in a magnetic field, in our DFT code, in which at least one calculation stopped for want of memory: 1,185 s on 16 vCPUs (Intel Xeon).", "PBEsol Fermi sheets at 295 K, with their orbits in a magnetic field, in our DFT code (16 atoms): 67 s on 16 vCPUs (AMD EPYC).", "LAK Fermi sheets at 295 K, with their orbits in a magnetic field, in our DFT code, in which at least one calculation stopped for want of memory: 292 s on 16 vCPUs (Intel Xeon).", "LAK Fermi sheets at 295 K, with their orbits in a magnetic field, in our DFT code (16 atoms): 116 s on 16 vCPUs (AMD EPYC).", "HSE06 Fermi sheets at 295 K, with their orbits in a magnetic field, in our DFT code, in which at least one calculation stopped for want of memory: 380 s on 16 vCPUs (Intel Xeon).", "HSE06 Fermi sheets at 295 K, with their orbits in a magnetic field, in our DFT code (16 atoms): 143 s on 16 vCPUs (Intel Xeon).", "r²SCAN with spin–orbit coupling Fermi sheets at 295 K, with their orbits in a magnetic field, in our DFT code, in which at least one calculation stopped for want of memory: 1,574 s on 16 vCPUs (Intel Xeon).", "r²SCAN with spin–orbit coupling Fermi sheets at 295 K, with their orbits in a magnetic field, in our DFT code (16 atoms): 154 s on 16 vCPUs (AMD EPYC).", "r²SCAN Fermi sheets at 295 K, for the sum over their triangles, in our DFT code (16 atoms): 467 s on 16 vCPUs (AMD EPYC).", "PBEsol Fermi sheets at 295 K, for the sum over their triangles, in our DFT code, 2 runs (16 atoms): 89 to 1,039 s each on 16 vCPUs (AMD EPYC, Intel Xeon).", "LAK Fermi sheets at 295 K, for the sum over their triangles, in our DFT code (16 atoms): 162 s on 16 vCPUs (Intel Xeon).", "HSE06 Fermi sheets at 295 K, for the sum over their triangles, in our DFT code (16 atoms): 187 s on 16 vCPUs (AMD EPYC).", "r²SCAN with spin–orbit coupling Fermi sheets at 295 K, for the sum over their triangles, in our DFT code (16 atoms): 525 s on 16 vCPUs (Intel Xeon)."]}